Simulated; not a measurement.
{"material": "amorphous Si₅₉La₂₇Al₁₄ oxynitride with 18% N", "family": "silicate glasses and oxynitrides", "design": {"base": "Si", "second": "Al", "second_percent": 14, "third": "La", "third_percent": 27, "fourth": null, "fourth_percent": 0, "nitrogen": 18}, "nominal_atomic_percent": {"Al": 5.29, "La": 10.2, "N": 11.2, "O": 51.02, "Si": 22.29}, "method": "One cell of this glass, which learned potentials quenched from the melt and DFT then relaxed. One cell's values scatter about the glass's. Springs kept the hot anions from pairing. So fast a quench leaves more disorder than a real glass has, and the composition may really crystallise or unmix. VASP then calculated the cells in r²SCAN+rVV10 at one k-point, without spin. A cell counts as relaxed if no force is over 0.15 eV/Å. A learned potential proposes how the ions follow a strain or a field, and directions in which it slides are pinned. That can leave one cell's modulus a fifth too high. The moduli are Voigt's averages, an upper bound. Neighbours are counted within 1.32 times the cation's usual distance to its three nearest anions, and their means are over the cations. The mean bond length averages each kind of bond's median. The formation energy is from the elements' crystals and molecules, whose runs had their own cutoff and k-meshes, with no correction. The electrons' responses are plain r²SCAN's. The spectrum is of independent electrons on a finer mesh, with the empty bands raised by HSE06's shift. Tauc's line is fitted where α is 30,000 to 200,000 per cm, and no gap is given where it ends well below the cells' lowest transitions. The index is at 633 nm, from ε∞ in a finite field, with that spectrum's dispersion.", "check_against_measurements": {"summary": "Against measurements on dense films and bulk glasses of oxides and oxynitrides, this method's mean error, and its root-mean-square error in a change, were: density 1% low and 5% (45 cases); Young's modulus 18% low and 21% (29 cases); index 1% high and 3% (34 cases); dielectric constant κ 3% low and 37% (76 cases); Tauc gap 13% low and 23% (31 cases, and 1 with no value). Over amorphous materials of all sorts, they were 1% high and 2% for 50 bond lengths, and 1% high and 13% for 53 coordination numbers. No formation energy or thermal conductivity was compared.", "properties": {"density": {"bar": "met", "least_change_taken_as_resolved": "12%"}, "Young's modulus": {"bar": "missed, with an error in a change of 21% (23% among films), against a bar of 11% and 64% for predicting no change", "least_change_taken_as_resolved": "26%"}, "refractive index": {"bar": "missed, with an error in a change of 4.1% among films, against a bar of 3.5% and 19% for predicting no change", "least_change_taken_as_resolved": "7%"}, "dielectric constant κ": {"bar": "missed, with an error in a change of 37% (45% among films), against a bar of 15% and 90% for predicting no change", "least_change_taken_as_resolved": "45%"}, "Tauc gap": {"bar": "missed, with an error in a change of 23%, against a bar of 9% and 39% for predicting no change", "least_change_taken_as_resolved": "26%"}, "mean bond length": {"bar": "missed, with an error in a change of 2.7% among films, against a bar of 2% and 22% for predicting no change", "least_change_taken_as_resolved": "4%"}, "mean coordination number": {"bar": "missed, with an error in a change of 13% (15% among films), against a bar of 10% and 69% for predicting no change", "least_change_taken_as_resolved": "17%"}}}, "atoms_in_the_cell": {"Al": 5, "La": 10, "N": 11, "O": 50, "Si": 22}, "density_g_per_cm3": 3.937, "youngs_modulus_gpa": 89.574, "mean_coordination": 4.946, "mean_bond_length_angstrom": 2.048, "formation_energy_ev_per_atom": -2.87, "static_dielectric_constant": 11.195, "refractive_index": 1.796, "tauc_gap_ev": 5.49, "bulk_modulus_gpa": 68.998, "shear_modulus_gpa": 34.891, "electronic_dielectric_constant": 3.165, "hse06_gap_between_levels_at_gamma_ev": 4.751, "failures": [], "structure_from_the_learned_potential": {"cubic_cell_side_angstrom": 10.93, "positions_angstrom": {"Al": [[4.994, 4.741, 1.485], [8.317, 4.84, 1.51], [2.852, 6.595, 0.515], [6.571, 8.539, 7.686], [8.636, 4.192, 4.709]], "La": [[7.521, 9.924, 4.54], [3.537, 8.848, 8.252], [2.847, 2.633, 7.285], [6.748, 0.55, 9.294], [9.803, 4.71, 8.534], [0.199, 10.361, 6.565], [5.508, 5.479, 6.98], [6.27, 1.968, 2.212], [0.414, 8.543, 0.019], [6.333, 7.586, 0.089]], "N": [[4.229, 2.082, 3.48], [1.742, 8.432, 6.399], [8.819, 7.777, 4.17], [4.907, 8.873, 1.661], [6.729, 10.828, 0.728], [8.418, 3.65, 2.888], [2.981, 10.278, 3.194], [8.41, 0.774, 2.752], [5.603, 9.989, 7.301], [9.784, 7.347, 6.758], [1.386, 6.394, 5.044]], "O": [[8.202, 6.549, 1.747], [1.574, 1.361, 3.811], [5.6, 4.296, 3.093], [0.331, 10.044, 4.247], [3.373, 4.843, 8.166], [2.925, 1.698, 9.996], [4.475, 3.278, 0.664], [2.343, 6.8, 9.729], [10.201, 2.321, 4.16], [10.477, 7.805, 1.884], [8.383, 1.548, 8.078], [3.98, 7.082, 6.316], [3.468, 7.793, 3.884], [3.225, 4.537, 2.892], [0.916, 6.1, 7.689], [4.298, 4.013, 5.499], [10.173, 4.955, 5.073], [6.623, 1.143, 5.917], [0.706, 1.708, 6.356], [2.114, 0.286, 8.024], [10.288, 2.145, 1.438], [8.387, 3.031, 5.971], [7.17, 7.854, 6.209], [0.632, 4.533, 2.885], [5.607, 7.394, 8.635], [1.047, 4.192, 9.166], [8.146, 9.065, 2.036], [10.657, 9.105, 8.654], [9.63, 6.841, 9.493], [8.036, 8.793, 8.642], [7.162, 4.615, 8.818], [1.509, 3.649, 5.083], [6.912, 2.461, 10.585], [1.905, 5.19, 0.758], [0.493, 0.922, 10.19], [6.642, 4.827, 0.65], [2.259, 9.882, 10.193], [0.764, 10.801, 1.69], [8.966, 0.257, 5.875], [8.863, 4.286, 10.791], [4.519, 6.23, 0.738], [4.227, 0.713, 0.99], [2.396, 8.002, 1.473], [9.461, 10.72, 0.408], [4.908, 1.636, 7.806], [5.051, 9.733, 10.087], [2.086, 2.622, 1.389], [7.745, 5.539, 5.513], [3.957, 0.52, 5.62], [5.613, 10.837, 3.616]], "Si": [[8.195, 10.602, 1.479], [3.475, 8.737, 2.539], [2.002, 5.446, 8.772], [3.407, 2.087, 0.579], [9.039, 7.725, 2.548], [0.716, 2.224, 4.85], [10.752, 0.786, 0.718], [5.258, 0.549, 6.641], [9.338, 2.202, 2.786], [0.721, 4.971, 4.467], [4.284, 3.674, 3.92], [5.115, 10.242, 0.72], [2.761, 7.458, 5.308], [8.462, 7.027, 5.582], [1.914, 4.159, 1.959], [0.611, 7.127, 6.433], [4.119, 0.475, 3.941], [1.343, 10.757, 3.267], [8.16, 1.537, 6.487], [1.95, 0.413, 9.613], [7.299, 3.967, 10.274], [9.479, 8.034, 8.395]]}}, "structure_relaxed_by_dft": {"cubic_cell_side_angstrom": 10.93, "positions_angstrom": {"Al": [[4.99, 4.747, 1.487], [8.321, 4.828, 1.5], [2.849, 6.596, 0.515], [6.57, 8.547, 7.698], [8.624, 4.202, 4.702]], "La": [[7.489, 9.913, 4.549], [3.532, 8.837, 8.255], [2.85, 2.637, 7.309], [6.773, 0.542, 9.293], [9.795, 4.692, 8.524], [0.214, 10.372, 6.571], [5.506, 5.493, 6.988], [6.273, 1.971, 2.187], [0.415, 8.557, 0.031], [6.34, 7.574, 0.092]], "N": [[4.237, 2.089, 3.454], [1.747, 8.429, 6.411], [8.789, 7.784, 4.176], [4.914, 8.872, 1.658], [6.738, 10.824, 0.723], [8.418, 3.638, 2.882], [2.992, 10.284, 3.189], [8.413, 0.761, 2.761], [5.604, 9.989, 7.282], [9.779, 7.356, 6.765], [1.381, 6.405, 5.036]], "O": [[8.207, 6.535, 1.751], [1.603, 1.359, 3.845], [5.605, 4.308, 3.095], [0.346, 10.05, 4.261], [3.381, 4.853, 8.174], [2.928, 1.696, 9.996], [4.466, 3.297, 0.651], [2.324, 6.8, 9.73], [10.219, 2.307, 4.15], [10.475, 7.809, 1.889], [8.381, 1.586, 8.083], [3.984, 7.096, 6.311], [3.471, 7.793, 3.881], [3.225, 4.539, 2.898], [0.915, 6.099, 7.686], [4.302, 4.006, 5.505], [10.16, 4.978, 5.043], [6.62, 1.157, 5.925], [0.696, 1.735, 6.376], [2.117, 0.285, 8.022], [10.278, 2.145, 1.427], [8.414, 3.02, 5.946], [7.168, 7.847, 6.232], [0.632, 4.529, 2.873], [5.611, 7.393, 8.639], [1.046, 4.172, 9.131], [8.137, 9.049, 2.027], [10.657, 9.116, 8.659], [9.624, 6.841, 9.499], [8.033, 8.793, 8.658], [7.14, 4.628, 8.812], [1.503, 3.665, 5.084], [6.876, 2.459, 10.573], [1.922, 5.174, 0.746], [0.498, 0.901, 10.195], [6.638, 4.823, 0.65], [2.282, 9.877, 10.2], [0.773, 10.812, 1.703], [8.953, 0.235, 5.899], [8.852, 4.267, 10.777], [4.52, 6.238, 0.74], [4.245, 0.715, 0.977], [2.397, 8.002, 1.474], [9.469, 10.698, 0.418], [4.901, 1.637, 7.814], [5.069, 9.713, 10.082], [2.092, 2.606, 1.401], [7.743, 5.535, 5.538], [3.95, 0.543, 5.618], [5.61, 10.837, 3.617]], "Si": [[8.196, 10.592, 1.487], [3.481, 8.74, 2.536], [1.997, 5.448, 8.77], [3.417, 2.09, 0.582], [9.033, 7.72, 2.554], [0.722, 2.232, 4.86], [10.752, 0.781, 0.725], [5.252, 0.554, 6.642], [9.337, 2.192, 2.789], [0.718, 4.985, 4.452], [4.292, 3.675, 3.921], [5.128, 10.237, 0.715], [2.753, 7.467, 5.305], [8.458, 7.028, 5.592], [1.919, 4.149, 1.956], [0.607, 7.129, 6.433], [4.116, 0.49, 3.936], [1.358, 10.762, 3.276], [8.162, 1.54, 6.488], [1.96, 0.407, 9.618], [7.279, 3.965, 10.266], [9.482, 8.035, 8.4]]}}, "run_times": ["melt and quench on the learned potential PET-MAD-S 1.6 (with VASP's single points, to correct its pressure), 6 runs (98 to 103 atoms): 5,913 to 7,333 s each on 4 vCPUs (AMD EPYC).", "r²SCAN+rVV10 relaxation in VASP, 6 runs (98 to 103 atoms): 288 to 1,149 s each on 16 vCPUs (AMD EPYC).", "r²SCAN response to a field in VASP, 4 runs (98 atoms): 1,122 to 1,870 s each on 16 vCPUs (AMD EPYC, Intel Xeon).", "r²SCAN+rVV10 force constants in VASP, 4 runs (98 atoms): 475 to 1,328 s each on 16 vCPUs (AMD EPYC).", "r²SCAN+rVV10 elastic constants in VASP, 6 runs (98 to 103 atoms): 839 to 1,720 s each on 16 vCPUs (AMD EPYC, Intel Xeon).", "HSE06 levels in VASP, 4 runs (98 atoms): 164 to 335 s each on 16 vCPUs (AMD EPYC).", "r²SCAN optical spectrum in VASP, 4 runs (98 atoms): 701 to 1,345 s each on 16 vCPUs (AMD EPYC)."]}